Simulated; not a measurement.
{"material": "LaIr₅ on Ge(110)", "family": "metallic compounds on silicon and germanium", "design": {"semiconductor": "Ge", "face": "(110)", "contact": "LaIr5"}, "name": "LaIr₅ on Ge(110)", "semiconductor": "Ge", "semiconductor_face": "(110)", "contact": "LaIr5", "contact_structure": "relaxed from COD 1523280", "contact_space_group": "P6/mmm", "spin": "none, so any magnetic order is left out", "terminating_element": null, "segregated_element": null, "method": "Periodic cells of alternating semiconductor and contact, each with two interfaces and its own orientation of the contact, which takes the strain. The learned potential PET-MAD chose each cell's endings and arrangement. Our DFT code then relaxed all but the semiconductor's middle in r²SCAN (PAW, 480 eV). A barrier joins r²SCAN's Fermi level to the bulk's HSE06 band edges through the electrostatic potential in that middle, with spin–orbit coupling in the valence edge. It and the interface energy are means of the cell's two interfaces. The interface energy is against the bulk semiconductor and the strained contact, whose strain energy is the learned potential's, at the chemical potentials given, which are in the middle of any range that is left free, and against the pure element for any added atoms. That with no reservoir has each cell at the potentials that favour it least, of those that the two crystals allow. A relaxation has settled once its forces are under 0.12 eV/Å and the next step promises under 0.03 eV, or once they are under 0.35 eV/Å and two steps have gained under 0.03 eV.", "check_against_measurements": {"summary": "This method failed its comparison with measurements on such contacts. Against published barriers of 12 compound contacts on Si and Ge, half of them sputtered nitrides and most with one reading, it was 0.30 eV off (root mean square). The difference between two contacts was 0.36 eV off, which is worse than the 0.26 eV of predicting none, and had the right sign in only 7 of 18 pairs that differ by 0.2 eV or more. Three of the nitrides, including the worst miss, had an amorphous layer at the interface, which the calculation lacks, but it fails without them too. SiGe and interface energies are unchecked. So these values are this method's, and aren't known to be a real contact's.", "properties": {}}, "known_limit": "In the comparison with measurements, six of the seven contacts on Ge whose electron barriers were calculated under 0.35 eV measure 0.49 to 0.60 eV. So a low calculated electron barrier on Ge, or a high one for holes, is probably not a real contact's.", "notes": ["every interface is clean and at 0 K; the search lets the outer 3 to 4 Å of each crystal mix, which for a reactive metal can take up most or all of the contact, as that may be only 11 Å thick", "the search is short and can miss the lowest arrangement, and the barriers have no image lowering or band bending", "the k-mesh is shifted to leave out the zone's centre, so states at a band's very edge aren't sampled; a negative barrier means that the Fermi level lies in the band, and its size is rough", "VASP supplied the band edges' small steps from the k-mesh to the true extrema, and the spin–orbit shift"], "caution": "Some of these results are doubtful; see the notes after them.", "electron_barrier_eV": 0.55, "hole_barrier_eV": 0.11, "hse06_band_gap_eV": 0.65, "interface_energy_J_per_m2": -1.19, "interface_energy_with_no_reservoir_J_per_m2": -0.34, "values_are": "means over the cells", "cells_without_a_result": 0, "barrier_standard_error_eV": 0.1, "barrier_standard_error_is": "from the 0.14 eV by which such a contact's cells usually scatter", "chemical_potentials_against_the_elements_eV": {"Ge": 0.0, "La": -0.94, "Ir": -0.19}, "cells": [{"contact_face": "(10-10)", "contact_strains_percent": [6.0, -6.7], "area_angstrom2": 45.6, "formula": "Ge56Ir30La12", "electron_barrier_eV": 0.51, "hole_barrier_eV": 0.15, "interface_energy_J_per_m2": -1.25, "rough_electron_barriers_at_the_semiconductors_upper_and_lower_faces_from_the_field_in_its_middle_eV": [0.37, 0.65], "k_mesh": [4, 4, 1], "largest_force_eV_per_angstrom": 0.132, "relaxation_settled": true, "thickest_mixed_layer_angstrom": 4.8, "contact_atoms": 42, "contact_atoms_over_3.6_angstrom_from_the_semiconductors": 26, "structure_from_the_learned_potential": {"lattice_angstrom": [[4.013, 5.676, 0.0], [-4.013, 5.676, 0.0], [0.856, 3.838, 46.285]], "species": ["Ir", "Ir", "Ir", "Ir", "Ir", "Ir", "Ir", "Ir", "Ge", "La", "La", "Ir", "Ge", "Ge", "Ge", "La", "Ge", "Ge", "La", "Ge", "Ge", "Ge", "Ge", "Ge", "Ge", "Ge", "Ge", "Ge", "Ge", "Ge", "Ge", "Ge", "Ge", "Ge", "Ge", "Ge", "Ge", "Ge", "Ge", "Ge", "Ge", "Ge", "Ge", "Ge", "Ge", "Ge", "Ge", "Ge", "Ge", "Ge", "Ge", "Ge", "Ge", "Ge", "Ge", "Ge", "Ge", "Ge", "Ge", "Ge", "Ge", "Ge", "Ge", "Ge", "Ge", "La", "La", "Ge", "Ge", "Ge", "Ge", "Ir", "Ir", "La", "La", "Ir", "Ir", "Ir", "Ir", "Ir", "Ir", "Ir", "La", "La", "Ir", "Ir", "Ir", "Ir", "Ir", "Ir", "Ir", "Ir", "Ir", "Ir", "La", "La", "Ir", "Ir"], "cartesian_positions_angstrom": [[-0.82, 4.134, -20.199], [3.094, 5.056, -19.808], [1.504, 2.932, -19.654], [0.747, 6.174, -19.581], [-2.525, 6.024, -19.538], [0.826, 8.817, -19.518], [-0.842, 1.819, -18.93], [-1.231, 7.372, -17.657], [1.165, 7.473, -17.406], [0.884, 4.375, -17.338], [-3.094, 4.87, -17.056], [-1.019, 1.763, -15.8], [-2.565, 7.551, -15.658], [-0.86, 4.008, -14.716], [2.753, 5.178, -14.741], [0.096, 7.212, -14.377], [-2.927, 4.805, -13.654], [0.847, 4.706, -12.637], [-0.25, 1.636, -12.662], [-1.598, 8.44, -12.074], [0.65, 9.314, -11.516], [0.027, 5.625, -10.238], [1.883, 7.264, -10.165], [-2.004, 7.056, -10.04], [-0.002, 11.258, -10.03], [0.009, 4.288, -8.106], [2.001, 2.826, -8.035], [-1.99, 2.826, -8.037], [0.002, 9.919, -7.984], [-2.007, 7.095, -6.02], [2.007, 7.095, -6.02], [-4.013, 5.676, -6.02], [0.0, 5.676, -6.02], [0.0, 9.932, -4.013], [0.0, 4.257, -4.013], [-2.007, 8.514, -4.013], [-2.007, 2.838, -4.013], [-2.007, 7.095, -2.007], [2.007, 7.095, -2.007], [-4.013, 5.676, -2.007], [0.0, 5.676, -2.007], [0.0, 9.932, 0.0], [0.0, 4.257, 0.0], [-2.007, 8.514, 0.0], [-2.007, 2.838, 0.0], [-2.007, 7.095, 2.007], [2.007, 7.095, 2.007], [-4.013, 5.676, 2.007], [0.0, 5.676, 2.007], [0.0, 9.932, 4.013], [0.0, 4.257, 4.013], [-2.007, 8.514, 4.013], [-2.007, 2.838, 4.013], [-2.007, 7.095, 6.02], [2.007, 7.095, 6.02], [-4.013, 5.676, 6.02], [0.0, 5.676, 6.02], [-0.003, 4.268, 8.031], [-0.003, 9.948, 8.035], [2.002, 8.497, 8.069], [-2.009, 8.497, 8.069], [-0.003, 5.661, 10.058], [-0.002, 11.345, 10.063], [-2.007, 7.115, 10.197], [1.999, 7.115, 10.196], [-2.006, 4.099, 11.816], [2.006, 4.101, 11.816], [-2.007, 6.863, 13.133], [2.016, 6.864, 13.136], [-0.0, 2.835, 13.739], [-0.001, 8.547, 13.763], [-1.981, 8.36, 15.19], [1.977, 8.362, 15.189], [0.0, 5.47, 15.325], [0.002, 11.315, 15.342], [-0.004, 8.414, 17.07], [-1.72, 4.062, 17.456], [1.711, 4.059, 17.458], [-2.291, 7.065, 17.487], [2.282, 7.071, 17.484], [-0.003, 5.954, 18.135], [-0.007, 10.845, 18.146], [-0.006, 8.394, 20.07], [-0.001, 2.732, 19.567], [2.001, 5.57, 19.817], [-2.014, 5.575, 19.815], [-0.008, 5.158, 21.462], [-0.009, 11.653, 21.477], [-2.281, 4.125, 22.145], [2.264, 4.128, 22.145], [1.745, 7.004, 22.167], [-1.759, 6.993, 22.162], [-0.017, 8.401, 23.494], [-0.009, 2.722, 22.57], [0.012, 11.307, 24.415], [0.015, 5.422, 24.386], [2.278, 8.425, 24.535], [-2.318, 8.375, 24.528]]}, "structure_relaxed_in_r2scan": {"lattice_angstrom": [[4.013, 5.676, 0.0], [-4.013, 5.676, 0.0], [0.909, 3.852, 46.329]], "species": ["Ir", "Ir", "Ir", "Ir", "Ir", "Ir", "Ir", "Ir", "Ge", "La", "La", "Ir", "Ge", "Ge", "Ge", "La", "Ge", "Ge", "La", "Ge", "Ge", "Ge", "Ge", "Ge", "Ge", "Ge", "Ge", "Ge", "Ge", "Ge", "Ge", "Ge", "Ge", "Ge", "Ge", "Ge", "Ge", "Ge", "Ge", "Ge", "Ge", "Ge", "Ge", "Ge", "Ge", "Ge", "Ge", "Ge", "Ge", "Ge", "Ge", "Ge", "Ge", "Ge", "Ge", "Ge", "Ge", "Ge", "Ge", "Ge", "Ge", "Ge", "Ge", "Ge", "Ge", "La", "La", "Ge", "Ge", "Ge", "Ge", "Ir", "Ir", "La", "La", "Ir", "Ir", "Ir", "Ir", "Ir", "Ir", "Ir", "La", "La", "Ir", "Ir", "Ir", "Ir", "Ir", "Ir", "Ir", "Ir", "Ir", "Ir", "La", "La", "Ir", "Ir"], "cartesian_positions_angstrom": [[-0.871, 4.13, -20.22], [3.056, 5.107, -19.854], [1.476, 2.965, -19.672], [0.723, 6.144, -19.58], [-2.615, 6.056, -19.606], [0.738, 8.81, -19.528], [-0.889, 1.893, -18.873], [-1.329, 7.324, -17.71], [1.035, 7.439, -17.403], [1.035, 4.358, -17.277], [-2.936, 4.78, -17.094], [-0.979, 1.869, -16.006], [-2.573, 7.462, -15.628], [-0.819, 3.967, -14.713], [2.837, 5.346, -14.888], [0.089, 7.244, -14.351], [-2.884, 5.018, -13.83], [0.762, 4.834, -12.5], [-0.278, 1.669, -12.595], [-1.617, 8.584, -12.107], [0.704, 9.458, -11.648], [-0.0, 5.578, -10.151], [1.918, 7.142, -10.116], [-1.947, 7.135, -10.06], [0.076, 11.286, -10.003], [-0.008, 4.25, -8.051], [2.016, 2.841, -8.026], [-1.99, 2.793, -8.03], [0.027, 9.914, -7.978], [-2.007, 7.095, -6.02], [2.007, 7.095, -6.02], [-4.013, 5.676, -6.02], [0.0, 5.676, -6.02], [0.0, 9.932, -4.013], [0.0, 4.257, -4.013], [-2.007, 8.514, -4.013], [-2.007, 2.838, -4.013], [-2.007, 7.095, -2.007], [2.007, 7.095, -2.007], [-4.013, 5.676, -2.007], [0.0, 5.676, -2.007], [0.0, 9.932, 0.0], [0.0, 4.257, 0.0], [-2.007, 8.514, 0.0], [-2.007, 2.838, 0.0], [-2.007, 7.095, 2.007], [2.007, 7.095, 2.007], [-4.013, 5.676, 2.007], [0.0, 5.676, 2.007], [0.0, 9.932, 4.013], [0.0, 4.257, 4.013], [-2.007, 8.514, 4.013], [-2.007, 2.838, 4.013], [-2.007, 7.095, 6.02], [2.007, 7.095, 6.02], [-4.013, 5.676, 6.02], [0.0, 5.676, 6.02], [0.002, 4.277, 8.023], [0.002, 9.962, 8.033], [2.006, 8.521, 8.046], [-2.002, 8.521, 8.046], [0.004, 5.685, 10.031], [0.003, 11.362, 10.051], [-1.998, 7.116, 10.163], [2.004, 7.116, 10.162], [-1.991, 4.13, 11.712], [1.998, 4.13, 11.715], [-1.984, 6.884, 13.091], [1.997, 6.883, 13.09], [0.003, 2.845, 13.658], [0.006, 8.564, 13.664], [-1.956, 8.359, 15.151], [1.965, 8.354, 15.154], [0.004, 5.428, 15.281], [0.005, 11.347, 15.3], [0.002, 8.382, 16.982], [-1.702, 4.04, 17.436], [1.705, 4.038, 17.438], [-2.312, 7.076, 17.463], [2.318, 7.075, 17.464], [0.002, 5.981, 18.074], [0.002, 10.786, 18.074], [0.005, 8.381, 20.042], [0.003, 2.72, 19.58], [2.005, 5.589, 19.79], [-2.004, 5.6, 19.783], [-0.008, 5.14, 21.441], [-0.008, 11.603, 21.452], [-2.271, 4.122, 22.155], [2.258, 4.126, 22.15], [1.741, 6.985, 22.169], [-1.757, 6.992, 22.136], [-0.023, 8.377, 23.518], [-0.01, 2.678, 22.527], [0.022, 11.295, 24.439], [-0.008, 5.42, 24.37], [2.297, 8.407, 24.514], [-2.344, 8.385, 24.512]]}}, {"contact_face": "(10-10)", "contact_strains_percent": [6.0, -6.7], "area_angstrom2": 68.3, "formula": "Ge72Ir48La16", "electron_barrier_eV": 0.58, "hole_barrier_eV": 0.07, "interface_energy_J_per_m2": -1.13, "depth_of_the_deepest_atom_whose_bonding_differs_from_the_bulks_angstrom": 6.0, "k_mesh": [4, 4, 1], "largest_force_eV_per_angstrom": 0.083, "relaxation_settled": true, "thickest_mixed_layer_angstrom": 5.7, "contact_atoms": 64, "contact_atoms_over_3.6_angstrom_from_the_semiconductors": 35, "structure_from_the_learned_potential": {"lattice_angstrom": [[4.013, 5.676, 0.0], [-8.027, 5.676, 0.0], [-2.594, 3.289, 41.372]], "species": ["Ir", "Ir", "Ir", "Ir", "Ir", "Ir", "Ir", "Ir", "Ir", "Ir", "Ir", "La", "La", "Ir", "La", "Ir", "Ir", "Ge", "Ge", "Ge", "Ge", "Ge", "Ge", "Ge", "Ge", "La", "Ir", "La", "Ge", "Ge", "Ge", "Ge", "Ge", "Ge", "Ge", "Ge", "Ge", "Ge", "Ge", "Ge", "Ge", "Ge", "Ge", "Ge", "Ge", "Ge", "Ge", "Ge", "Ge", "Ge", "Ge", "Ge", "Ge", "Ge", "Ge", "Ge", "Ge", "Ge", "Ge", "Ge", "Ge", "Ge", "Ge", "Ge", "Ge", "Ge", "Ge", "Ge", "Ge", "Ge", "Ge", "Ge", "Ge", "Ge", "Ge", "Ge", "Ge", "Ge", "Ge", "Ge", "Ge", "Ge", "Ge", "Ge", "La", "Ge", "Ge", "Ge", "La", "Ir", "Ge", "Ge", "Ir", "Ge", "Ge", "Ir", "Ir", "La", "La", "La", "Ir", "Ir", "Ge", "Ir", "Ir", "Ir", "Ir", "Ir", "Ir", "Ir", "Ir", "Ir", "La", "La", "La", "Ir", "Ir", "Ir", "Ir", "Ir", "Ir", "Ir", "Ir", "Ir", "Ir", "Ir", "Ir", "Ir", "Ir", "Ir", "La", "La", "La", "Ir", "Ir", "Ir"], "cartesian_positions_angstrom": [[2.973, 5.799, -16.842], [-2.145, 4.245, -16.481], [-4.083, 7.353, -16.45], [-1.619, 6.771, -16.043], [-4.598, 4.865, -15.998], [0.957, 7.329, -15.979], [-3.1, 9.873, -15.956], [2.154, 3.526, -15.842], [-0.312, 2.401, -15.772], [0.021, 4.972, -15.097], [-6.247, 6.644, -15.025], [2.884, 5.714, -13.815], [-2.67, 3.854, -13.789], [-0.556, 7.224, -13.684], [-3.61, 7.658, -13.653], [-5.715, 4.379, -13.616], [1.066, 3.076, -13.289], [-6.406, 6.426, -12.503], [-0.106, 5.123, -12.528], [-1.353, 8.557, -11.69], [1.112, 7.221, -11.699], [2.631, 3.24, -11.274], [-2.798, 4.891, -10.789], [3.378, 5.398, -10.183], [-3.275, 7.465, -10.346], [-0.377, 2.765, -10.521], [-3.796, 2.745, -9.659], [-5.598, 5.532, -9.616], [-0.556, 5.945, -9.813], [1.729, 6.664, -8.646], [1.948, 2.712, -8.175], [-1.963, 8.301, -8.266], [-4.042, 9.863, -8.018], [-2.678, 3.616, -7.591], [-0.124, 4.265, -7.914], [-2.007, 7.095, -6.02], [-6.02, 7.095, -6.02], [2.007, 7.095, -6.02], [-4.013, 5.676, -6.02], [-8.027, 5.676, -6.02], [0.0, 5.676, -6.02], [-4.013, 4.257, -4.013], [-4.013, 9.932, -4.013], [0.0, 4.257, -4.013], [-2.007, 8.514, -4.013], [-6.02, 8.514, -4.013], [-2.007, 2.838, -4.013], [-2.007, 7.095, -2.007], [-6.02, 7.095, -2.007], [2.007, 7.095, -2.007], [-4.013, 5.676, -2.007], [-8.027, 5.676, -2.007], [0.0, 5.676, -2.007], [-4.013, 4.257, 0.0], [-4.013, 9.932, 0.0], [0.0, 4.257, 0.0], [-2.007, 8.514, 0.0], [-6.02, 8.514, 0.0], [-2.007, 2.838, 0.0], [-2.007, 7.095, 2.007], [-6.02, 7.095, 2.007], [2.007, 7.095, 2.007], [-4.013, 5.676, 2.007], [-8.027, 5.676, 2.007], [0.0, 5.676, 2.007], [-4.013, 4.257, 4.013], [-4.013, 9.932, 4.013], [0.0, 4.257, 4.013], [-2.007, 8.514, 4.013], [-6.02, 8.514, 4.013], [-2.007, 2.838, 4.013], [-2.007, 7.095, 6.02], [-6.02, 7.095, 6.02], [2.007, 7.095, 6.02], [-4.013, 5.676, 6.02], [-8.027, 5.676, 6.02], [0.0, 5.676, 6.02], [-3.87, 4.156, 7.987], [-2.046, 8.419, 8.132], [-0.075, 4.313, 8.137], [-4.134, 9.942, 7.961], [-3.251, 6.351, 9.14], [-6.116, 8.517, 8.08], [-1.899, 2.62, 8.212], [-6.118, 5.826, 9.598], [-1.039, 1.06, 10.245], [-1.404, 7.743, 10.775], [-0.54, 4.986, 10.585], [-4.468, 9.035, 10.855], [-2.853, 5.763, 11.425], [0.507, 2.734, 11.502], [-3.563, 3.41, 11.997], [-5.888, 4.38, 11.888], [1.448, 5.688, 12.097], [-4.886, 6.455, 12.721], [-6.008, 9.001, 13.478], [-3.152, 1.761, 13.738], [-1.074, 4.391, 13.73], [-7.927, 6.103, 13.881], [-2.434, 8.074, 14.043], [1.304, 5.239, 15.273], [-5.064, 6.927, 15.034], [-3.735, 3.554, 15.323], [-4.54, 9.416, 15.862], [-0.484, 6.957, 16.133], [-7.014, 8.381, 15.988], [-1.858, 1.982, 16.11], [-5.723, 4.752, 16.22], [-3.127, 5.714, 16.216], [-7.912, 6.097, 16.838], [-0.819, 4.417, 16.612], [-2.573, 8.121, 17.239], [1.633, 5.258, 18.333], [-3.736, 3.401, 18.532], [-5.232, 7.151, 18.326], [-0.612, 2.497, 18.332], [-1.683, 6.002, 18.426], [-2.903, 10.223, 18.576], [-0.684, 4.325, 20.155], [-2.643, 8.031, 19.896], [-7.822, 6.431, 20.052], [-4.32, 9.764, 20.906], [-1.953, 2.044, 20.63], [-2.938, 5.477, 20.704], [1.307, 2.787, 20.795], [-0.502, 6.902, 20.734], [-5.661, 4.847, 20.824], [1.403, 5.257, 21.361], [-3.756, 3.393, 21.92], [-4.592, 7.26, 21.418], [-7.668, 6.292, 23.065], [-1.052, 4.336, 23.128], [-2.308, 8.205, 23.161], [-5.69, 9.114, 23.082], [1.016, 6.925, 23.203], [-4.343, 5.569, 23.236]]}, "structure_relaxed_in_r2scan": {"lattice_angstrom": [[4.013, 5.676, 0.0], [-8.027, 5.676, 0.0], [-2.591, 3.215, 41.377]], "species": ["Ir", "Ir", "Ir", "Ir", "Ir", "Ir", "Ir", "Ir", "Ir", "Ir", "Ir", "La", "La", "Ir", "La", "Ir", "Ir", "Ge", "Ge", "Ge", "Ge", "Ge", "Ge", "Ge", "Ge", "La", "Ir", "La", "Ge", "Ge", "Ge", "Ge", "Ge", "Ge", "Ge", "Ge", "Ge", "Ge", "Ge", "Ge", "Ge", "Ge", "Ge", "Ge", "Ge", "Ge", "Ge", "Ge", "Ge", "Ge", "Ge", "Ge", "Ge", "Ge", "Ge", "Ge", "Ge", "Ge", "Ge", "Ge", "Ge", "Ge", "Ge", "Ge", "Ge", "Ge", "Ge", "Ge", "Ge", "Ge", "Ge", "Ge", "Ge", "Ge", "Ge", "Ge", "Ge", "Ge", "Ge", "Ge", "Ge", "Ge", "Ge", "Ge", "La", "Ge", "Ge", "Ge", "La", "Ir", "Ge", "Ge", "Ir", "Ge", "Ge", "Ir", "Ir", "La", "La", "La", "Ir", "Ir", "Ge", "Ir", "Ir", "Ir", "Ir", "Ir", "Ir", "Ir", "Ir", "Ir", "La", "La", "La", "Ir", "Ir", "Ir", "Ir", "Ir", "Ir", "Ir", "Ir", "Ir", "Ir", "Ir", "Ir", "Ir", "Ir", "Ir", "La", "La", "La", "Ir", "Ir", "Ir"], "cartesian_positions_angstrom": [[2.916, 5.787, -16.937], [-2.151, 4.154, -16.506], [-4.106, 7.389, -16.479], [-1.676, 6.651, -16.103], [-4.608, 4.88, -16.042], [0.885, 7.299, -16.03], [-3.152, 9.896, -15.952], [2.14, 3.513, -15.901], [-0.368, 2.348, -15.787], [-0.025, 4.918, -15.119], [-6.211, 6.646, -15.034], [2.882, 5.692, -13.873], [-2.723, 3.732, -13.792], [-0.613, 7.192, -13.738], [-3.593, 7.682, -13.676], [-5.743, 4.404, -13.638], [1.008, 3.029, -13.428], [-6.429, 6.445, -12.49], [-0.216, 5.058, -12.601], [-1.357, 8.577, -11.722], [1.0, 7.098, -11.651], [2.601, 3.213, -11.4], [-2.755, 4.914, -10.843], [3.251, 5.344, -10.176], [-3.265, 7.457, -10.389], [-0.372, 2.721, -10.558], [-3.82, 2.806, -9.674], [-5.625, 5.521, -9.696], [-0.578, 5.972, -9.775], [1.708, 6.753, -8.598], [1.896, 2.674, -8.159], [-2.003, 8.303, -8.277], [-4.108, 9.852, -8.014], [-2.741, 3.687, -7.593], [-0.152, 4.257, -7.917], [-2.007, 7.095, -6.02], [-6.02, 7.095, -6.02], [2.007, 7.095, -6.02], [-4.013, 5.676, -6.02], [-8.027, 5.676, -6.02], [0.0, 5.676, -6.02], [-4.013, 4.257, -4.013], [-4.013, 9.932, -4.013], [0.0, 4.257, -4.013], [-2.007, 8.514, -4.013], [-6.02, 8.514, -4.013], [-2.007, 2.838, -4.013], [-2.007, 7.095, -2.007], [-6.02, 7.095, -2.007], [2.007, 7.095, -2.007], [-4.013, 5.676, -2.007], [-8.027, 5.676, -2.007], [0.0, 5.676, -2.007], [-4.013, 4.257, 0.0], [-4.013, 9.932, 0.0], [0.0, 4.257, 0.0], [-2.007, 8.514, 0.0], [-6.02, 8.514, 0.0], [-2.007, 2.838, 0.0], [-2.007, 7.095, 2.007], [-6.02, 7.095, 2.007], [2.007, 7.095, 2.007], [-4.013, 5.676, 2.007], [-8.027, 5.676, 2.007], [0.0, 5.676, 2.007], [-4.013, 4.257, 4.013], [-4.013, 9.932, 4.013], [0.0, 4.257, 4.013], [-2.007, 8.514, 4.013], [-6.02, 8.514, 4.013], [-2.007, 2.838, 4.013], [-2.007, 7.095, 6.02], [-6.02, 7.095, 6.02], [2.007, 7.095, 6.02], [-4.013, 5.676, 6.02], [-8.027, 5.676, 6.02], [0.0, 5.676, 6.02], [-3.849, 4.139, 7.99], [-2.031, 8.427, 8.122], [-0.058, 4.288, 8.103], [-4.148, 9.955, 7.972], [-3.245, 6.329, 9.184], [-6.097, 8.51, 8.083], [-1.88, 2.587, 8.213], [-6.132, 5.841, 9.585], [-1.044, 0.915, 10.179], [-1.272, 7.702, 10.607], [-0.479, 4.906, 10.542], [-4.391, 8.897, 10.83], [-2.739, 5.694, 11.45], [0.553, 2.656, 11.41], [-3.533, 3.316, 11.868], [-5.895, 4.321, 11.802], [1.467, 5.562, 12.083], [-4.768, 6.24, 12.835], [-6.015, 8.974, 13.418], [-3.13, 1.682, 13.665], [-1.116, 4.192, 13.664], [-7.819, 6.106, 13.812], [-2.273, 8.008, 13.762], [1.251, 5.193, 15.201], [-4.832, 7.093, 15.085], [-3.748, 3.431, 15.259], [-4.572, 9.625, 15.744], [-0.42, 6.913, 16.147], [-7.042, 8.3, 15.883], [-1.774, 1.91, 16.049], [-5.68, 4.763, 16.107], [-3.077, 5.516, 16.189], [-7.802, 6.079, 17.02], [-0.799, 4.378, 16.58], [-2.762, 8.005, 16.628], [1.585, 5.259, 18.281], [-3.711, 3.318, 18.47], [-5.083, 7.077, 18.341], [-0.54, 2.536, 18.334], [-1.712, 6.199, 18.375], [-2.818, 9.792, 18.41], [-0.787, 4.379, 20.096], [-2.639, 7.94, 20.135], [-7.728, 6.164, 19.596], [-4.411, 9.712, 20.808], [-1.704, 1.902, 20.737], [-3.04, 5.439, 20.667], [0.974, 2.615, 20.805], [-0.373, 6.886, 20.652], [-5.71, 4.748, 20.764], [1.354, 5.114, 21.321], [-3.704, 3.316, 21.881], [-4.783, 7.216, 21.347], [-7.742, 6.157, 23.024], [-1.053, 4.207, 23.14], [-2.344, 8.114, 23.128], [-5.77, 8.983, 23.055], [1.077, 6.867, 23.134], [-4.484, 5.439, 23.128]]}}], "notes_on_the_results": {"notes": ["at hole barriers under 0.02 eV the Fermi level is inside r²SCAN's own valence band, whose holes may hold the barrier up", "in all of its cells the two crystals have mixed, so the interface isn't abrupt: the barrier there is that of the mixed layer found, and not of the contact's own crystal and face, and the interface energy includes the heat of that reaction, as far as this thin cell and short search let it go", "the search could add or remove atoms at the chemical potentials given, as if from a reservoir, and the interface energy includes what that gained; had the two crystals been their only source, with pure elements left over, the same cells would give −0.34 J/m², or less if those elements reacted in turn"]}, "run_times": ["structure search with the learned potential PET-MAD, 4 runs (98 to 192 atoms): 450 to 666 s each on 16 vCPUs (AMD EPYC).", "r²SCAN relaxation in our DFT code, 2 runs (98 to 136 atoms): 178 to 572 s each on 16 vCPUs (AMD EPYC, Intel Xeon).", "r²SCAN single point in our DFT code (98 atoms): 459 s on 16 vCPUs (AMD EPYC).", "r²SCAN single point in our DFT code (136 atoms): 195 s on 60 vCPUs (Intel Xeon)."]}